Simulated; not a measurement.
{"material": "amorphous SiO₂/largely crystalline HfO₂ with an oxide layer of 75% Ge and 25% Ta", "family": "dipole layers between amorphous silica and largely crystalline hafnia", "design": {"dopant": "Ta", "codopant": "Ge", "share": 75}, "added_cations_1e14_per_cm2": {"Ge": 5.44, "Ta": 1.81}, "method": "Learned potentials made this structure. NEP89 quenched the two films, and PET-MAD relaxed them, and then, with every mass set to 25 u, melted the middle of the stack at 5000 K, held it at 3200 K for 4.5 ps, cooled it to 1400 K in 9 ps and then to 100 K, and relaxed it. r²SCAN at 500 eV (PAW, Γ point, dipole correction) then relaxed it for up to 12 steps, towards 0.12 eV/Å. Atoms tagged 0 stayed where the potentials put them, and those tagged 2 moved as one body. The undoped stacks' and crystalline oxides' values were calculated beforehand in the DFT code, with the same PAW files. A threshold shift is the vacuum step of a blank, which is the same stack with a layer of HfO₂, less this stack's.", "check_against_measurements": "This method missed its check: for six elements, differences between mean shifts were 0.32 V off, where 0.25 was allowed and predicting no change gives 0.44. That supports a large change's direction, and not its size. The other quantities are unchecked. No measured shift was compared for Ge.", "limits": "There is no silicon channel, gate metal or fixed charge, and the layer was put at the interface by hand. The potentials have no explicit long-range electrostatics. PET-MAD's energies favour large dipoles more than r²SCAN's do, so it probably exaggerates differences between layers. The slab's free faces can set its gap. The melt's height is fixed by an assumed volume for each oxide, which the added thickness mostly repeats.", "note": "This is one small glass. Its step scatters from glass to glass by 0.6 to 1.2 V, depending on the layer, so only the mean of many is a prediction. A state's shares are as the DFT code divides it among the atoms, and another division would give other shares.", "zero_of_the_shifts": "The blank only adds HfO₂ to HfO₂, which should shift nothing, yet its vacuum step lies 0.26 ± 0.05 V from that of the stack with no layer, for an unknown cause. So the zero of these shifts is unsure by about that much, and those from the blank were mostly more negative than the measured ones. This layer's mean shift is negative from the blank and positive from the stack with no layer, so the calculation doesn't show which way it moves a threshold.", "threshold_shift_of_all_cells_V": {"mean": -0.209, "standard_error": 0.072, "cells": 126, "mean_from_the_stack_with_no_layer": 0.06}, "r2SCAN": {"vacuum_step_hafnia_less_silica_eV": -1.528, "slab_gap_eV": 3.475, "highest_filled_state_shares": {"O": 0.95, "Si": 0.0, "Hf": 0.05, "Ge": 0.0, "Ta": 0.0}, "lowest_empty_state_shares": {"O": 0.55, "Si": 0.02, "Hf": 0.08, "Ge": 0.35, "Ta": 0.01}, "threshold_shift_V": 0.1, "largest_force_left_eV_per_angstrom": 0.093, "dopants": {"Ge": {"effective_coordination_number": 4.08, "oxygen_bond_angstrom": 1.76, "share_of_its_oxygens_on_Si": 0.45, "share_of_its_oxygens_on_Hf": 0.3}, "Ta": {"effective_coordination_number": 4.53, "oxygen_bond_angstrom": 1.906, "share_of_its_oxygens_on_Si": 0.4, "share_of_its_oxygens_on_Hf": 0.5}}, "Si_O_Si_bridges": 40, "oxygens_on_one_Si": 16, "O_O_bonds": 0}, "structure_from_the_learned_potentials": {"cell_angstrom": [10.5, 10.5, 29.0], "elements": "O Si Si Si O O O Si O O O Si Si O Si O Si Si Si O Si O O Si O O O Si Si O O O O O Si O O Si O O Si O O O O Si O O Si O O O O Si O Si O O O Si Si O O Si O O O O O O O O O O O O O O O Hf O O O Hf O O O Hf O O Hf O Hf O O O O Hf O O O Hf O O Hf O O Hf Hf Hf O O O Hf O Hf O O O O O Hf Hf Hf Hf O O O Hf Hf O O Hf O O O Hf Hf Hf O Hf O O O Ge Ge O Ge Ge O O O O O O O Ge O O O Ta Ge O O O Ta O O O", "tags": "0011110000011011100100011010011000111010011111001101010011111000110111101221211111121212122121112112222112212112212122121212211112221222112122211111111111111111111111111", "positions_angstrom": [[3.377, 3.662, 5.743], [4.443, 4.417, 6.727], [6.855, 6.217, 8.963], [4.62, 2.05, 11.556], [8.252, 6.266, 12.991], [1.599, 7.298, 12.216], [4.053, 10.207, 8.192], [3.452, 9.07, 7.189], [10.32, 10.194, 5.557], [0.429, 7.787, 6.84], [9.6, 4.135, 7.054], [0.826, 10.387, 13.041], [4.827, 10.174, 9.623], [0.727, 4.237, 5.099], [0.456, 1.961, 16.459], [2.27, 9.997, 13.752], [0.648, 8.127, 11.22], [1.226, 7.245, 8.188], [0.24, 4.218, 8.173], [2.467, 5.641, 17.561], [5.361, 7.169, 6.671], [0.87, 9.965, 8.012], [9.397, 2.346, 5.066], [8.206, 7.121, 11.587], [0.261, 1.57, 9.896], [4.699, 8.564, 6.285], [8.114, 2.02, 9.563], [9.644, 3.925, 5.468], [10.428, 0.563, 8.687], [10.145, 9.738, 13.955], [9.094, 10.208, 9.214], [4.219, 6.012, 6.604], [7.773, 5.666, 7.699], [6.551, 6.678, 5.679], [10.284, 2.89, 12.875], [5.167, 3.079, 10.458], [10.028, 3.986, 9.576], [0.819, 9.331, 6.511], [0.56, 1.476, 13.094], [2.749, 7.837, 8.027], [1.814, 3.294, 5.946], [7.962, 6.417, 10.135], [3.281, 2.587, 12.291], [6.396, 10.493, 9.322], [0.16, 1.524, 18.006], [2.568, 4.05, 12.172], [6.019, 4.172, 6.334], [0.948, 5.666, 8.285], [7.818, 0.442, 9.915], [4.647, 8.767, 10.412], [9.992, 1.498, 7.433], [9.597, 7.883, 11.556], [1.41, 1.772, 5.536], [4.462, 4.351, 9.789], [2.364, 9.515, 6.061], [7.235, 5.285, 6.189], [0.876, 9.731, 11.57], [0.943, 3.888, 12.318], [0.808, 7.819, 9.649], [9.494, 2.607, 10.174], [8.222, 6.592, 14.579], [4.112, 3.984, 8.252], [5.928, 7.349, 8.199], [10.37, 1.303, 5.852], [5.655, 5.432, 9.739], [9.184, 2.769, 11.716], [1.483, 3.366, 7.544], [5.839, 1.943, 12.624], [4.246, 0.729, 10.709], [8.14, 8.23, 14.961], [3.136, 4.67, 10.73], [8.346, 4.826, 5.073], [1.756, 1.22, 15.936], [3.421, 5.262, 22.117], [10.42, 0.011, 22.114], [8.882, 1.138, 19.918], [6.92, 7.789, 21.926], [5.263, 1.416, 20.292], [9.701, 1.361, 15.622], [3.413, 5.989, 19.421], [7.425, 5.956, 18.151], [1.58, 1.42, 20.389], [4.339, 4.086, 19.792], [10.421, 3.788, 23.502], [9.75, 4.255, 19.108], [8.669, 2.494, 23.874], [6.859, 2.895, 18.679], [1.67, 1.125, 22.396], [0.841, 8.897, 19.007], [5.17, 7.747, 23.882], [3.421, 3.786, 23.499], [5.375, 6.477, 20.167], [5.172, 1.124, 22.396], [0.007, 6.681, 17.905], [1.635, 6.322, 20.278], [5.645, 0.75, 17.431], [3.419, 2.535, 21.913], [6.848, 0.981, 19.158], [3.318, 0.47, 18.735], [1.674, 4.934, 23.933], [3.42, 0.008, 22.11], [8.67, 6.38, 22.413], [1.67, 2.494, 23.867], [0.89, 3.554, 16.404], [1.611, 7.765, 17.09], [8.671, 10.191, 23.93], [10.421, 5.264, 22.121], [7.012, 7.746, 19.594], [10.42, 9.044, 23.509], [9.862, 10.141, 18.485], [3.846, 2.956, 17.07], [5.17, 2.493, 23.868], [10.413, 2.539, 21.915], [9.155, 5.168, 17.37], [5.171, 4.933, 23.932], [10.372, 7.32, 19.827], [10.412, 7.791, 21.927], [8.668, 7.748, 23.888], [8.655, 3.407, 16.686], [6.919, 2.537, 21.914], [2.951, 4.944, 13.45], [8.67, 1.127, 22.399], [6.219, 4.582, 19.294], [5.173, 6.376, 22.41], [6.922, 3.786, 23.501], [6.022, 9.535, 19.508], [6.805, 6.002, 15.165], [1.924, 3.406, 18.947], [4.405, 9.521, 18.146], [3.421, 9.042, 23.505], [6.922, 5.262, 22.118], [1.672, 10.189, 23.927], [10.498, 2.619, 19.776], [5.169, 10.189, 23.928], [1.668, 7.748, 23.88], [8.672, 4.935, 23.934], [2.773, 6.856, 13.759], [3.391, 2.139, 19.799], [6.921, 9.042, 23.508], [4.328, 1.027, 15.016], [1.671, 6.377, 22.41], [6.921, 0.009, 22.114], [3.418, 7.787, 21.925], [8.562, 6.489, 20.35], [6.788, 0.523, 12.903], [5.128, 1.97, 16.248], [8.755, 8.784, 19.452], [8.226, 2.516, 15.242], [5.333, 8.47, 11.996], [6.436, 2.827, 15.481], [9.29, 3.35, 14.084], [5.994, 8.068, 17.512], [3.11, 9.344, 16.453], [4.129, 6.869, 15.522], [7.743, 0.738, 14.408], [8.245, 10.375, 17.247], [2.366, 3.926, 17.311], [7.001, 8.154, 11.7], [1.507, 7.303, 15.259], [5.032, 5.275, 17.766], [5.597, 6.54, 16.49], [2.879, 0.101, 15.261], [10.477, 9.294, 16.624], [7.857, 0.25, 11.543], [3.36, 7.794, 18.491], [9.018, 9.815, 15.473], [9.34, 5.971, 15.52], [5.553, 9.819, 13.115], [4.459, 7.313, 12.846]]}, "structure_after_r2SCAN": {"cell_angstrom": [10.5, 10.5, 29.0], "elements": "O Si Si Si O O O Si O O O Si Si O Si O Si Si Si O Si O O Si O O O Si Si O O O O O Si O O Si O O Si O O O O Si O O Si O O O O Si O Si O O O Si Si O O Si O O O O O O O O O O O O O O O Hf O O O Hf O O O Hf O O Hf O Hf O O O O Hf O O O Hf O O Hf O O Hf Hf Hf O O O Hf O Hf O O O O O Hf Hf Hf Hf O O O Hf Hf O O Hf O O O Hf Hf Hf O Hf O O O Ge Ge O Ge Ge O O O O O O O Ge O O O Ta Ge O O O Ta O O O", "tags": "0011110000011011100100011010011000111010011111001101010011111000110111101221211111121212122121112112222112212112212122121212211112221222112122211111111111111111111111111", "positions_angstrom": [[3.377, 3.662, 5.743], [4.443, 4.417, 6.727], [6.874, 6.234, 8.955], [4.714, 2.016, 11.533], [8.454, 6.147, 12.908], [1.622, 7.222, 12.175], [4.053, 10.207, 8.192], [3.452, 9.07, 7.189], [10.32, 10.194, 5.557], [0.429, 7.787, 6.84], [9.6, 4.135, 7.054], [0.988, 10.339, 12.999], [4.881, 10.153, 9.595], [0.727, 4.237, 5.099], [0.636, 1.84, 16.382], [2.437, 9.933, 13.682], [0.694, 8.106, 11.206], [1.226, 7.245, 8.188], [0.24, 4.218, 8.173], [2.686, 5.495, 17.489], [5.361, 7.169, 6.671], [0.87, 9.965, 8.012], [9.397, 2.346, 5.066], [8.29, 7.106, 11.585], [0.293, 1.562, 9.888], [4.699, 8.564, 6.285], [8.137, 2.022, 9.575], [9.644, 3.925, 5.468], [10.428, 0.563, 8.687], [10.316, 9.662, 13.904], [9.108, 10.201, 9.204], [4.219, 6.012, 6.604], [7.773, 5.666, 7.699], [6.551, 6.678, 5.679], [10.408, 2.82, 12.848], [5.227, 3.031, 10.409], [10.035, 3.981, 9.582], [0.819, 9.331, 6.511], [0.713, 1.423, 13.048], [2.749, 7.837, 8.027], [1.814, 3.294, 5.946], [7.984, 6.499, 10.107], [3.377, 2.544, 12.274], [6.428, 10.507, 9.248], [0.377, 1.387, 17.925], [2.659, 3.999, 12.156], [6.019, 4.172, 6.334], [0.948, 5.666, 8.285], [7.834, 0.44, 9.888], [4.789, 8.732, 10.379], [9.992, 1.498, 7.433], [9.635, 7.947, 11.553], [1.41, 1.772, 5.536], [4.525, 4.322, 9.775], [2.364, 9.515, 6.061], [7.235, 5.285, 6.189], [1.013, 9.694, 11.524], [1.036, 3.838, 12.275], [0.803, 7.808, 9.639], [9.526, 2.592, 10.176], [8.369, 6.467, 14.498], [4.112, 3.984, 8.252], [5.928, 7.349, 8.199], [10.37, 1.303, 5.852], [5.718, 5.403, 9.737], [9.266, 2.695, 11.731], [1.483, 3.366, 7.544], [5.948, 1.929, 12.586], [4.328, 0.675, 10.724], [8.348, 8.102, 14.896], [3.223, 4.649, 10.738], [8.346, 4.826, 5.073], [1.946, 1.11, 15.868], [3.688, 5.08, 22.002], [10.686, -0.172, 21.999], [9.136, 0.976, 19.851], [7.186, 7.607, 21.812], [5.516, 1.214, 20.174], [9.888, 1.224, 15.547], [3.692, 5.843, 19.338], [7.662, 5.785, 18.054], [1.847, 1.249, 20.275], [4.604, 3.924, 19.708], [10.687, 3.606, 23.388], [10.0, 4.114, 19.043], [8.936, 2.312, 23.76], [7.06, 2.72, 18.57], [1.937, 0.942, 22.282], [1.11, 8.706, 18.878], [5.436, 7.564, 23.768], [3.688, 3.604, 23.385], [5.649, 6.315, 20.076], [5.439, 0.941, 22.282], [0.249, 6.514, 17.793], [1.896, 6.162, 20.17], [5.877, 0.598, 17.306], [3.686, 2.353, 21.799], [7.131, 0.802, 19.023], [3.547, 0.319, 18.596], [1.941, 4.752, 23.819], [3.687, -0.174, 21.996], [8.937, 6.198, 22.299], [1.936, 2.312, 23.753], [1.082, 3.438, 16.338], [1.875, 7.593, 17.022], [8.937, 10.008, 23.816], [10.688, 5.082, 22.007], [7.279, 7.572, 19.47], [10.686, 8.861, 23.395], [10.123, 9.988, 18.427], [4.055, 2.81, 17.05], [5.437, 2.31, 23.754], [10.68, 2.357, 21.801], [9.394, 5.007, 17.295], [5.438, 4.751, 23.818], [10.629, 7.136, 19.718], [10.678, 7.608, 21.813], [8.934, 7.565, 23.774], [8.884, 3.217, 16.672], [7.186, 2.355, 21.8], [3.041, 4.876, 13.446], [8.936, 0.945, 22.285], [6.474, 4.415, 19.201], [5.439, 6.193, 22.296], [7.188, 3.604, 23.387], [6.294, 9.366, 19.369], [6.906, 5.928, 15.008], [2.154, 3.262, 18.876], [4.657, 9.386, 18.035], [3.687, 8.86, 23.391], [7.189, 5.08, 22.004], [1.938, 10.007, 23.813], [10.764, 2.479, 19.691], [5.436, 10.007, 23.814], [1.934, 7.565, 23.766], [8.939, 4.753, 23.82], [2.821, 6.789, 13.698], [3.661, 1.972, 19.676], [7.187, 8.859, 23.394], [4.505, 0.975, 14.938], [1.937, 6.194, 22.296], [7.188, -0.173, 21.999], [3.685, 7.605, 21.811], [8.818, 6.313, 20.237], [6.856, 0.488, 12.899], [5.333, 1.861, 16.191], [9.025, 8.613, 19.372], [8.403, 2.386, 15.212], [5.4, 8.465, 11.998], [6.626, 2.753, 15.44], [9.447, 3.262, 14.079], [6.23, 7.916, 17.359], [3.338, 9.229, 16.347], [4.2, 6.766, 15.498], [7.872, 0.644, 14.373], [8.457, 10.29, 17.248], [2.568, 3.782, 17.241], [7.072, 8.082, 11.895], [1.582, 7.229, 15.193], [5.253, 5.148, 17.696], [5.727, 6.41, 16.377], [3.082, 0.01, 15.188], [10.652, 9.169, 16.56], [7.862, 0.185, 11.503], [3.649, 7.641, 18.403], [9.206, 9.693, 15.426], [9.447, 5.794, 15.447], [5.59, 9.813, 13.114], [4.481, 7.317, 12.81]]}, "run_times": ["melt and quench of 2 cells with the learned potential PET-MAD, 64 runs (169 atoms): 2,138 to 6,758 s each on 4 vCPUs (AMD EPYC, Intel Xeon).", "r²SCAN relaxation, 127 runs (169 atoms): 109 to 902 s each on 16 vCPUs (AMD EPYC, Intel Xeon).", "HSE06 single point, 4 runs (169 atoms): 449 to 876 s each on 16 vCPUs (AMD EPYC, Intel Xeon)."]}